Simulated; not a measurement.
{"formula": "Ta5Mn", "space_group": "P4/mmm", "property": "surface energy and work function", "of": {"face": "(0 0 1)", "termination": "half a plane of Mn, with Ta at 1.49 Å beneath it as cut"}, "method": {"name": "r²SCAN on a slab", "program": "dft", "known_error": "In our r²SCAN tests, work functions were 0.2 eV too low on average and up to 0.7 (37 faces of 16 crystals), and five elements' mean surface energies within 21% of measurement; compounds' are untested."}, "notes": ["The slab has no spin, so any moment that Mn would take up at the face is left out.", "The surface stress is rough: in our test on one face of a metal, it went from 0.8 to 1.9 N/m with the mesh and the thickness.", "The cut leaves half of one plane on each side, and a face that ends in a whole plane can have very different values.", "The cut breaks 49.4 Ta–Mn (2.70 to 3.26 Å) and 9.9 Ta–Ta (2.97 Å) bonds per nm², for the two new faces together.", "The slab is bare and stoichiometric. A learned potential (PET-OMat) chose its cut and starting positions, from which r²SCAN relaxed it. A reconstruction may have been missed, and no other thickness was tried.", "The values leave out spin–orbit coupling."], "structure": {"cell": {"a": 3.18, "c": 9.949}, "sites": [["Ta", "1a", 0, 0, 0], ["Ta", "2g", 0, 0, 0.3507], ["Ta", "2h", 0.5, 0.5, 0.1721], ["Mn", "1d", 0.5, 0.5, 0.5]], "relaxed_in": "r²SCAN", "starting_structure": "a calculated one from the Alexandria database", "slab": {"atoms": 24, "thickness_A": 19.9, "surface_cell": {"a": 3.18, "b": 6.36, "gamma": 90.0}}}, "values": {"surface_energy_J_per_m2": 3.21, "work_function_eV": 4.01, "tensile_surface_stress_averaged_over_directions_N_per_m": 0.3, "outer_atoms_move_out_from_slab_middle_A": {"Mn": -0.34}}, "ground_state": {"method": "r²SCAN", "program": "dft", "energy_above_hull_meV_per_atom": 52, "magnetic_order": "none"}, "notes_on_the_results": {"notes": ["Another cut of this face gives 3.05 J/m², as the mean of its two sides.", "Another cut of this face gives 3.01 J/m², as the mean of its two sides."]}, "run_times": {"this_property": ["The learned potential PET-OMat, first guess at the structure, which DFT may not use (6 atoms): 12 s on 4 vCPUs (AMD EPYC).", "The learned potential PET-OMat, screening and relaxations of candidate slabs, 3 runs (at most 112 atoms): from 20 s (1 face) to 3.1 min (14 faces) on 16 vCPUs (AMD EPYC), summing to 4.5 min.", "r²SCAN relaxation in a fixed cell, 6 runs (cell with vacuum): from 18 s (12 atoms, 144 k-points, 4 steps) to 2.5 min (60 atoms, 24 k-points, 6 steps) on 16 vCPUs (Intel Xeon), summing to 6.3 min.", "r²SCAN single point, 6 runs: from 15 s (12 atoms, 1,071 k-points) to 2.5 min (60 atoms, 51 k-points, cell with vacuum) on 16 vCPUs, summing to 6.1 min.", "r²SCAN single point, 5 runs: from 33 s (6 atoms, 2,023 k-points) to 96 s (6 atoms, 2,262 k-points) on 4 vCPUs (Intel Xeon), summing to 5.1 min.", "Together these used 4.9 vCPU-hours.", "These runs were for 6 cuts of its faces together."]}}